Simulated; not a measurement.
{"formula": "K2CoS2", "space_group": "Ibam", "property": "lattice thermal conductivity", "of": {"temperature_K": 600}, "method": {"name": "the phonons' Boltzmann equation with three-phonon, four-phonon and isotope scattering but none by spins, and wave-like tunnelling between branches, on forces from r²SCAN+rVV10", "program": "The DFT code, phono3py 4.13 and FourPhonon 1.3, with our own scripts for the force constants", "known_error": "In our tests near 300 K, some in PBEsol, crystals that were too anharmonic for this method or had imaginary modes came out at 0.3 to 4 times the measured value."}, "notes": ["The crystal is taken as perfectly ordered, and any mixing of its elements on one kind of site, as in a solid solution, would usually lower the conductivity, and greatly if their masses differ widely.", "The forces are those of the antiferromagnetic state that was calculated, at 0 K. Heat that the spins carry is left out, and so is their scattering of phonons. That scattering would lower the lattice's part, above all where the spins are disordered. In our test at 300 K, MnF₂, MnO and MnTe, and NiO and Fe₂O₃ with a U, came out at 0.7 to 1.4 times their measured conductivities, but Cr₂O₃ at 3.4 times.", "Wavevectors q are in the reciprocal axes of the conventional cell. After ≡ comes the shortest equivalent one.", "The remaining notes are on the crystal's structure and ground state.", "Without a U, the gap in r²SCAN+rVV10 of a compound with moments on an open d shell can be several times too narrow.", "r²SCAN+rVV10 can choose the wrong magnetic order, or give one to a crystal that really has none."], "caution": "Some of these results are doubtful; see the notes after them.", "values": {"conductivity_W_per_m_K": null}, "structure": {"cell": {"a": 6.642, "b": 12.521, "c": 6.029}, "sites": [["K", "8j", 0.1629, 0.3533, 0], ["Co", "4a", 0, 0, 0.25], ["S", "8j", 0.184, 0.1008, 0]], "relaxed_in": "r²SCAN+rVV10", "starting_structure": "a calculated one from the Materials Project"}, "ground_state": {"method": "r²SCAN+rVV10", "program": "dft", "energy_above_hull_meV_per_atom": 0, "magnetic_order": "antiferromagnetic"}, "notes_on_the_results": {"notes": ["The conductivity isn't settled, since in displacements as large as thermal motion's at 600 K the cubic forces are 35.9% of the harmonic ones, and we trust force constants of the lattice at rest only up to 30%. Its phonons' widths are on average 6.8% of their frequencies. The fitted force constants give no imaginary phonon.", "The solution itself came to 1.00 W/(m K), as a mean over directions. That and the figures below may be far off, and count as no values. In our tests, crystals that were too anharmonic mostly came out at 0.4 to 0.9 times their measured conductivities, but CuI at 4 times. The force constants were fitted to the forces in 128 randomly displaced supercells, with Born charges found by perturbation theory with PBEsol+U, on the crystal as relaxed in that, with a U of 3.32 eV on Co.", "By direction, the solution came to 0.88 W/(m K) along a, 0.73 along b and 1.39 along c.", "The heat capacity is 1.63 MJ/(m³ K). In displacements as large as classical thermal motion's, the cubic forces are 36% of the harmonic ones. The strongest bonds set that figure, which says little of a loosely held atom. Over all the modes, most of which carry little heat, the phonons' widths are on average 6.8% of their frequencies. Four-phonon collisions make 19% of the scattering of those that carry the heat.", "Half of the heat is carried by phonons below 46 cm⁻¹, and nine tenths below 117, in a spectrum that reaches 325 and whose widest gap runs from 187 to 253. Half is carried by free paths of over 7.0 nm, in modes that hold 1.4% of the heat capacity. Half is carried by phonons that are faster than 2.1 km/s, and half by those that live longer than 2.6 ps. These medians follow whichever modes still carry the heat, so more scattering can raise them.", "By frequency, in steps of 20 cm⁻¹ from zero, the shares of the heat are 15, 29, 24, 11, 6, 6 and 4%, with 5% above 140. By branch, counted from the lowest at each wavevector, the first 6 carry 26, 27, 24, 3, 1 and 2%, and the other 24 together 17%.", "These are the 8 modes with the largest shares of the heat on this mesh of 990 wavevectors, each with its number of equivalent wavevectors, its frequency, speed and lifetime, and their joint share: branch 3 at q = (1/9, 1/5, 1/11), ×8, 38 cm⁻¹, 3.9 km/s, 5.0 ps, 1.9%; branch 3 at q = (0, 0, 1/11), ×2, 25 cm⁻¹, 4.9 km/s, 9.6 ps, 1.7%; branch 3 at q = (0, 1/5, 1/11), ×4, 29 cm⁻¹, 3.9 km/s, 8.3 ps, 1.7%; branch 1 at q = (0, 1/5, 0), ×2, 8 cm⁻¹, 1.5 km/s, 88 ps, 1.6%; branch 3 at q = (1/9, 0, 1/11), ×4, 33 cm⁻¹, 4.4 km/s, 6.0 ps, 1.6%; branch 2 at q = (0, 0, 1/11), ×2, 12 cm⁻¹, 2.4 km/s, 31 ps, 1.4%; branch 3 at q = (1/9, 0, 0), ×2, 23 cm⁻¹, 4.1 km/s, 9.3 ps, 1.4%; branch 2 at q = (0, 1/5, 0), ×2, 10 cm⁻¹, 1.9 km/s, 48 ps, 1.3%. The modes nearest Γ also stand for the longer waves that the mesh misses, so their shares, and those of the lowest frequencies, depend on the mesh. The four-phonon rates are sampled at random, so the lifetime and share of a mode that is scattered mostly that way can be far off.", "It would be 21% higher without four-phonon scattering, the same with one isotope of each element, and 1% lower by relaxation times, which treat every collision as resisting the flow. Tunnelling between modes gives 23% of it, or 0.23 W/(m K), which is left out of the shares of the heat above. Our own correction for the longest sound waves, which phono3py's mesh samples poorly, gives 8% of the conductivity. In grains of 100 nm, whose walls scatter every phonon, it is 0.90 W/(m K), or 90% as much. That includes 0.23 W/(m K) of tunnelling, which was calculated again with the walls' scattering added to the modes' widths. Of the heat in those grains, tunnelling aside, half is carried below 50 cm⁻¹ and nine tenths below 122, and the lowest three branches carry 74%. With tunnelling, the conductivity within such a grain is 0.78 W/(m K) along a, 0.65 along b and 1.26 along c. Tunnelling isn't calculated again for the mean values without four-phonon scattering and with one isotope of each element, but is held at 0.23 W/(m K).", "By the fitted force constants, the lowest optical mode at Γ is 94 cm⁻¹, with 83% of its kinetic energy on K and 13% on Co; and the lowest mode of the waves that double the cell, at the zone-boundary point q = (0, 0, 1) ≡ (0, 1, 0), is 28 cm⁻¹, moving the atoms mostly along c, with 34% of its kinetic energy on S, 34% on K and 33% on Co. Under 40 cm⁻¹ the fit can be off by tens of cm⁻¹, and can hide a weak instability. A mode can be low because its atoms are heavy, so these shares needn't show which atom is held most loosely.", "At 600 K its phonons are strongly damped. Heat then also shifts their frequencies, which is left out, and can change the value by a third or more.", "A separate calculation of its harmonic spectrum, by frozen waves, found no imaginary mode at its own wavevectors."]}, "run_times": {"this_property": ["Drawing of randomly displaced supercells: 1 s on 4 vCPUs (AMD EPYC).", "r²SCAN+rVV10 single point, 132 runs (spin-polarised): from 14 s (30 atoms, 12 k-points) to 46 s (50 atoms, 12 k-points) on 16 vCPUs (AMD EPYC), summing to 53 min.", "PBEsol+U single point, 5 runs (10 atoms, spin-polarised): from 7 s (3×3×3 k-mesh, light settings) to 17 s (147 k-points) on 4 vCPUs (AMD EPYC), summing to 47 s.", "PBEsol+U search for the lowest filling of the orbitals, 2 runs (10 atoms, 16 k-points, spin-polarised, light settings): 7 to 9 s each on 4 vCPUs (AMD EPYC).", "PBEsol+U relaxation (10 atoms, 48 k-points, spin-polarised, 5 steps): 16 s on 4 vCPUs (AMD EPYC).", "PBEsol+U single point with band energies, 2 runs (10 atoms, 147 k-points, spin-polarised): 16 s (bands at 50 k-points) and 18 s (bands at 64 k-points) on 16 vCPUs (AMD EPYC).", "PBEsol+U DFPT permittivity and Born charges with their ground state (10 atoms, 72 k-points, further k-points of its own for the field's response, spin-polarised): 43 s on 16 vCPUs (AMD EPYC).", "phono3py and FourPhonon, phonon Boltzmann transport with three-phonon scattering and randomly sampled four-phonon processes, after a fit of force constants to given forces (10 atoms, 990 three-phonon q-points): 3.6 min on 16 vCPUs (AMD EPYC).", "Together these used 16 vCPU-hours."]}}